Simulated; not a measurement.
{"formula": "Ga2TeSe4", "space_group": "I4/m", "property": "band gap", "method": {"name": "HSE06, without phonons or spin–orbit coupling, but for the values that name the coupling", "program": "dft", "known_error": "In our tests on 150 semiconductors to which it gave 1 to 4 eV, HSE06 missed the measured gap by 0.3 eV on average, and was up to about 1 eV too narrow in ionic ones."}, "notes": ["HSE06's band edges were sought on its k-mesh, at points where the ground state's bands lie at or near their edges, and where its own levels pointed to a narrower gap. So a place that symmetry doesn't fix is usually taken from those bands, and is only rough.", "The change that spin–orbit coupling makes to the gap is from HSE06 made self-consistent with it.", "Coordinates of k are in the reciprocal axes of the conventional cell."], "values": {"band_gap_eV": 2.2, "gap_type": "indirect", "valence_top_at": "near k = (0, 0, 0.5)", "conduction_bottom_at": "near k = (0.27, 0.16, 0)", "least_direct_gap_eV": 2.49, "least_direct_gap_at": "near k = (0.27, 0.16, 0)", "band_gap_with_spin_orbit_eV": 2.21, "least_direct_gap_with_spin_orbit_eV": 2.44}, "structure": {"cell": {"a": 7.509, "c": 6.402}, "sites": [["Ga", "4d", 0, 0.5, 0.25], ["Te", "2a", 0, 0, 0], ["Se", "8h", 0.1769, 0.3329, 0]], "relaxed_in": "r²SCAN+rVV10", "starting_structure": "a calculated one, made by putting other elements into a structure from the Materials Project or the Crystallography Open Database and relaxing it with the learned potential PET-OMat"}, "ground_state": {"method": "r²SCAN+rVV10", "program": "dft", "energy_above_hull_meV_per_atom": 0, "band_gap_eV": 1.73, "band_gap_with_spin_orbit_eV": 1.73, "magnetic_order": "none"}, "run_times": {"this_property": ["HSE06 single point with band energies, 2 runs (7 atoms): 12 s (3×3×3 k-mesh, bands at 2 k-points) and 17 s (45 k-points, bands at 10 k-points) on 16 vCPUs (AMD EPYC).", "HSE06+SOC single point with band energies (7 atoms, 3×3×3 k-mesh, bands at 2 k-points): 72 s on 16 vCPUs (AMD EPYC).", "Together these used 27 vCPU-minutes."]}}